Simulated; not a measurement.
{"formula": "Hf4In2BN", "space_group": "P-3m1", "property": "plasma frequency and Fermi velocity", "method": {"name": "r²SCAN", "program": "The DFT code and BoltzTraP2 26.3.1", "known_error": "In our tests on 28 metals, its plasma frequencies missed the measured ones by 13% in the median and were mostly too high, most of all in the magnets Fe and FeSn, at 1.7 and 2.6 times the measured."}, "notes": ["BoltzTraP2 interpolated the bands from 182 irreducible k-points. The sums over the Fermi surface are at 300 K, without spin–orbit coupling. The plasma frequency is Drude's, unscreened. All electrons are taken to have one mean free path λ, which isn't calculated. Correlations that make electrons heavier are left out."], "values": {"plasma_frequency_eV": 3.61, "rms_fermi_velocity_1e5_m_per_s": 5.15, "resistivity_times_mean_free_path_1e-16_ohm_m2": 20.0, "lowest_plasma_frequency_eV": 2.2, "highest_plasma_frequency_eV": 4.14, "resistivity_times_mean_free_path_along_best_axis_1e-16_ohm_m2": 15.7, "resistivity_times_mean_free_path_along_worst_axis_1e-16_ohm_m2": 43.9}, "structure": {"cell": {"a": 3.345, "c": 14.732}, "sites": [["Hf", "2d", "1/3", "2/3", 0.0861], ["Hf", "2d", "1/3", "2/3", 0.4198], ["In", "2d", "1/3", "2/3", 0.7448], ["B", "1a", 0, 0, 0], ["N", "1b", 0, 0, 0.5]], "relaxed_in": "r²SCAN", "starting_structure": "a calculated one from the Open Quantum Materials Database"}, "ground_state": {"method": "r²SCAN", "program": "dft", "energy_above_hull_meV_per_atom": 35, "magnetic_order": "none"}, "notes_on_the_results": {"notes": ["The plasma frequency is 4.14 eV in the ab plane and 2.20 along c, with a root mean square of 3.61. On their own k-mesh, these sums have 0.34 states per eV and atom at the Fermi level.", "The resistivity times λ is 15.7 × 10⁻¹⁶ Ω m² in the ab plane and 43.9 along c, with a harmonic mean of 20.0."]}, "run_times": {"this_property": ["r²SCAN single point with band energies (8 atoms, 432 k-points, bands at 88 k-points): 16 s on 4 vCPUs (AMD EPYC).", "r²SCAN single point with band energies, 2 runs (8 atoms, 432 k-points): 12 s (bands at 182 k-points) and 15 s (bands at 320 k-points) on 16 vCPUs (AMD EPYC).", "BoltzTraP2, band interpolation and Boltzmann transport, 2 runs (8 atoms, 6 bands): 6 s (88 irreducible k-points) and 6 s (182 irreducible k-points) on 4 vCPUs (AMD EPYC).", "Together these used 9.1 vCPU-minutes."]}}